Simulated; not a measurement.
{"step": "Al(N(CH3)2)(CH3)2* → Al(CH3)2* + N(CH3)2*", "face": "Mo(111)", "about": "Part of a network of reactions for the thermal atomic layer deposition of Mo on itself. The slab was cut from the crystal at rev-vdW-DF2's lattice (a = 3.149 Å), and is 9.7 Å thick, with its lowest 50% of atoms held. In rev-vdW-DF2 its surface energy is 8% above that of the lowest face that was tried, (110). In rev-vdW-DF2's tests of this slab with Cl, CO and an adatom, a finer k-mesh than the energies' moved an energy of adsorption by up to 0.03 eV (1.5%), a wider cell (where the site was the same) by 0.010 eV (0.6%), and more held layers by 0.06 eV (3.7%), where the percentages are of those energies' mean size.", "method": "Plane-wave PAW DFT in our DFT code. rev-vdW-DF2 made the structures and vibrations, from starts that learned potentials proposed, and r²SCAN+rVV10, optB88-vdW and RPBE are single points on those structures. optB88-vdW is close kin to rev-vdW-DF2, so their agreement shows little, and RPBE has no dispersion, so it binds large fragments too weakly. A star marks what is adsorbed. Each fragment is alone in its cell on a clean face, where a film that grows is crowded and rough. Energies are electronic, with no zero-point energy unless they say so. The slab is Mo84, with its lowest 42 atoms held, in a cell of 1.20 nm² by 27.5 Å, with a dipole correction. Its k-mesh is 2×2 shifted for structures and 3×3 shifted for energies, which are extrapolated from a Gaussian smearing of 0.2 eV. Each energy had a search for lower electronic states. rev-vdW-DF2's also tested for a magnet, and the other methods have spin only where it found one. Wavenumbers are with the slab held still, so by the reduced mass the stretch of a bond to one of its atoms is too low, by up to about half where that atom is much the lighter. Reactants and products are each at their lowest found, and apart, from runs that aren't among those timed here. Free molecules and solids were relaxed in rev-vdW-DF2 too, in cells and meshes of their own, and each method has one cutoff for them and the slab. Atoms count as bonded within 1.22 times the sum of their covalent radii plus 0.1 Å, and hollows of different stacking aren't told apart.", "search": "The learned potential PET-MAD began 18 scans and 40 guesses with the bonds half made, and refined the lowest, which it also tried at 24 other places. Another learned potential climbed from 32 copies of the lowest tops. DFT tried 1 of the lowest paths, and a lower one may exist. Moves between sites and conformers are taken to be faster than the step. One calculator jumped between all these structures, which is the likely cause of any warning on its trajectory's energy.", "known_errors": ["Against 15 barriers of small molecules on Ru, Rh, Ir and NiAl, derived from measurements (three are those of functionals that match molecular beams, one of them RPBE), the mean absolute error was 0.41 eV (46% of the mean size) in rev-vdW-DF2, 0.50 (55%) in r²SCAN+rVV10, 0.35 (39%) in optB88-vdW and 0.16 (18%) in RPBE. On average rev-vdW-DF2 put the 7 from the gas 0.56 eV (77%) too low, the 5 splittings on the surface 0.29 eV (31%) too low and the 3 recombinations 0.28 eV (22%) too high. In rev-vdW-DF2, 29 differences between them of over 0.2 eV (0.87 on average) were 58% off, and 86% had the right sign. So rev-vdW-DF2 missed our pass mark (0.2 eV and 25%, with differences under 50% off and 85% right in sign). RPBE met it. Trends between faces are barely tested. No measured case had a halogen, a precursor or a large ligand, or was on Mo or a silicide.", "In all 26 whole reactions that were checked against tabulated enthalpies (of metal halides, carbonyls and RuO₄), all four methods put the way from the gaseous precursor to the film too far uphill, by a mean 1.6 to 1.9 eV a molecule (47% to 57% of the mean size). Their spread doesn't show this error, and how it's shared among the steps is unknown.", "A random 162 steps were searched again on PET-MAD alone, about three times as hard and from another seed. In rev-vdW-DF2 its top was over 0.1 eV lower (about 14% of a typical barrier) in 24, and that much higher in 11. Only 10 of the lower ones were converged saddles that lead to the products, and those were at most 0.5 eV lower.", "As a test of the program alone, VASP made r²SCAN+rVV10 single points on the same structures for 1099 steps of smaller fragments without spin. Its barriers differed from our DFT code's by a mean 0.004 eV (0.6% of their mean size), and by at most 0.03."], "outcome": "On the lowest proposed path DFT couldn't converge this step's saddle, so the barrier is only an estimate, which may be too high or too low. The top is no stationary point: DFT relaxed it with its reacting coordinates held where PET-MAD's path was highest, and with springs on any other bond within the adsorbate that was about to part. ", "reaction_energy_eV": {"rev-vdW-DF2": 0.16, "r²SCAN+rVV10": 0.13, "optB88-vdW": 0.22, "RPBE": 0.2, "range": "0.09 eV, 51% of their mean size (0.09 eV without RPBE)", "signs": "agree"}, "in_rev-vdW-DF2": {"apart": {"Al(N(CH3)2)(CH3)2*": "Al to 7 Mo; C to 1 Mo (×2); N to 1 Mo", "Al(CH3)2*": "Al to 7 Mo; C to 1 Mo (×2)", "N(CH3)2*": "N to 2 Mo"}, "at_the_top": {"bonds_to_the_slab_Å": {"Al1–Mo(s)": [2.62, 2.69, 2.7, 2.8, 3.03, 3.08, 3.09], "C2–Mo(s)": [2.35], "C6–Mo(s)": [2.37], "N14–Mo(s)": [1.99]}, "own_bonds_Å": {"Al1–C2": 2.15, "Al1–C6": 2.14, "C10–N14": 1.46, "N14–C15": 1.46}, "bader_charge_e": -0.29, "bader_charges_e": {"Al1": 1.48, "C2": -0.7, "C6": -0.7, "C10": 0.32, "N14": -1.07, "C15": 0.32}, "work_function_eV": {"clean": 4.27, "with_it": 3.62}, "d_band_centre_of_the_bonded_atoms_when_clean_eV": -0.17, "largest_move_of_a_slab_atom_Å": 0.24}}, "notes": ["No barrier was sought between the gas and its adsorbed state."], "run_times": ["a search for a fragment's poses with the learned potential PET-MAD (102 atoms): 644 s on 16 vCPUs (AMD EPYC).", "a search for a step's saddles with the learned potential PET-MAD (102 atoms): 1,248 s on 16 vCPUs (Intel Xeon).", "rev-vdW-DF2 search for a saddle and its ends in our DFT code, with the learned potential PET-MAD choosing the steps (102 atoms): 3,418 s on 16 vCPUs (AMD EPYC).", "rev-vdW-DF2 relaxation of a slab in our DFT code (84 atoms): 71 s on 16 vCPUs (Intel Xeon).", "rev-vdW-DF2 single point on a slab in our DFT code, with a search for lower electronic states, 3 runs (84 to 102 atoms): 73 to 595 s each on 16 vCPUs (AMD EPYC, Intel Xeon).", "r²SCAN+rVV10 single point on a slab in our DFT code, with a search for lower electronic states, 2 runs (84 to 102 atoms): 220 to 330 s each on 16 vCPUs (AMD EPYC).", "optB88-vdW single point on a slab in our DFT code, with a search for lower electronic states, 2 runs (84 to 102 atoms): 70 to 169 s each on 16 vCPUs (AMD EPYC, Intel Xeon).", "RPBE single point on a slab in our DFT code, with a search for lower electronic states, 2 runs (84 to 102 atoms): 73 to 80 s each on 16 vCPUs (AMD EPYC).", "searches for saddles and their ends with a learned potential, and not DFT (102 atoms): 29 s on one shared H100.", "rev-vdW-DF2 force constants of an adsorbate by finite differences in our DFT code, 3 runs (102 atoms): 981 to 2,664 s each on 16 vCPUs (AMD EPYC, Intel Xeon)."]}